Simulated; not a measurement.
{"formula": "C28H14F10N4", "space_group": "P-1", "property": "band gap", "method": {"name": "HSE06, without phonons or spin–orbit coupling, but for the values that name the coupling", "program": "dft", "known_error": ""}, "notes": ["Coordinates of k are in the reciprocal axes of the conventional cell."], "structure": {"cell": {"a": 7.24, "b": 7.512, "c": 11.567, "alpha": 96.77, "beta": 90.73, "gamma": 109.05}, "sites": [["C", "2i", 0.0281, 0.4445, 0.3167], ["C", "2i", 0.0223, 0.1858, 0.4292], ["C", "2i", 0.0189, 0.4822, 0.7795], ["C", "2i", 0.034, 0.7506, 0.6748], ["C", "2i", 0.1465, 0.8698, 0.7708], ["C", "2i", 0.1331, 0.6048, 0.8717], ["C", "2i", 0.1952, 0.7988, 0.8674], ["C", "2i", 0.3537, 0.1718, 0.1956], ["C", "2i", 0.3611, 0.3195, 0.132], ["C", "2i", 0.4317, 0.0533, 0.3732], ["C", "2i", 0.4394, 0.21, 0.3089], ["C", "2i", 0.4516, 0.5071, 0.1817], ["C", "2i", 0.4638, 0.4533, 0.705], ["C", "2i", 0.4687, 0.6008, 0.6423], ["H", "2i", 0.1193, 0.2937, 0.4943], ["H", "2i", 0.2822, 0.0256, 0.1579], ["H", "2i", 0.296, 0.2884, 0.0439], ["H", "2i", 0.3553, 0.9084, 0.332], ["H", "2i", 0.3939, 0.3077, 0.6656], ["H", "2i", 0.4024, 0.5735, 0.5547], ["H", "2i", 0.4568, 0.6226, 0.1322], ["N", "2i", 0.0376, 0.9895, 0.5532], ["N", "2i", 0.4882, 0.9168, 0.5232], ["F", "2i", 0.0434, 0.7041, 0.2158], ["F", "2i", 0.1372, 0.5676, 0.4039], ["F", "2i", 0.2127, 0.0574, 0.7731], ["F", "2i", 0.1837, 0.5374, 0.9638], ["F", "2i", 0.3047, 0.9167, 0.9561]], "relaxed_in": "r²SCAN+rVV10", "starting_structure": "a measured one from the Crystallography Open Database"}, "values": {"band_gap_eV": 3.02, "gap_type": "indirect, but nearly direct", "valence_top_at": "zone-boundary point k = (0, 0.5, 0)", "conduction_bottom_at": "zone-boundary point k = (0, 0.5, −0.5)", "least_direct_gap_eV": 3.04, "least_direct_gap_at": "zone-boundary point k = (0, 0.5, −0.5)", "band_gap_with_spin_orbit_eV": 3.02}, "ground_state": {"method": "r²SCAN+rVV10", "program": "dft", "energy_above_hull_meV_per_atom": 406, "band_gap_eV": 2.26, "magnetic_order": "none"}, "notes_on_the_results": {"notes": ["At their nearest, the two edges' k-points lie 0.27 Å⁻¹ apart.", "Spin–orbit coupling doesn't change the gap in r²SCAN on this structure, and so is taken not to change HSE06's.", "The remaining notes are on the crystal's structure and ground state.", "Its volume ends 6% smaller than in the measured structure from which it began. The calculation leaves out thermal and zero-point expansion."]}, "run_times": {"this_property": ["HSE06 single point with band energies (56 atoms, 18 k-points, bands at 6 k-points): 22 s on 32 vCPUs (AMD EPYC).", "r²SCAN single point, 2 runs (56 atoms): 14 s (18 k-points) and 19 s (75 k-points) on 16 vCPUs (Intel Xeon).", "r²SCAN single point with band energies, 3 runs (56 atoms, 18 k-points): from 14 s (bands at 15 k-points) to 49 s (bands at 95 k-points) on 16 vCPUs (Intel Xeon), summing to 84 s.", "r²SCAN+SOC single point with band energies (56 atoms, 18 k-points, with a search for the band edges over many further k-points): 56 s on 16 vCPUs (Intel Xeon).", "Together these used 58 vCPU-minutes.", "Of these, the runs added for a study of the band edges with spin–orbit coupling (methods run: r²SCAN, r²SCAN+SOC) used 46 vCPU-minutes.", "A calculation may also rest on runs that weren't added for it."]}}